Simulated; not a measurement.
{"formula": "Mn3Pd12Au", "space_group": "P4/mmm", "property": "magnetic ground state among collinear orders", "method": {"name": "r²SCAN", "program": "dft", "known_error": "On metals of V to Ni other than oxides and halides in our tests, it told rightly whether a magnet has a net moment or is an antiferromagnet in 82 of 96, made strong magnets' net moments 14% too large on average, and gave moments to 13 of 22 that have no magnetic order. Its competing phases and elements may have used any of our builds. Put on one zero, their energies agreed within 0.13 meV per atom in nine of ten, but about one magnetic run in fifty ended in another state."}, "notes": ["The moments are spins alone, and a site's is that within a sphere whose radius is about 0.4 of its atom's shortest bond.", "A label such as Mn1 counts that element's sites, in the structure's order.", "The values with spin–orbit coupling rest on a further run, with no atom moved and the spins started along c. All the others leave it out.", "Plain r²SCAN's moments in the antiferromagnetic metals that we tested were about right where the measured ones are large, but 1 to 2 μB too high where those are about 2 μB or less. Plain r²SCAN also gives moments, small or large, to many metals that have no magnetic order."], "caution": "Some of these results are doubtful; see the notes after them.", "values": {"magnetic_order": "antiferromagnetic", "kind_of_order_is_decided_in_this_method": false, "net_moment_μB_per_formula_unit": 0.0, "site_moments_μB": {"Mn1": [4.19, -4.19], "Mn2": [4.18, -4.18], "Pd1": [0.26, -0.26], "Pd3": [0.28, -0.28], "Pd4": [0.28, -0.28], "Pd5": [0.19, -0.19]}, "with_spin_orbit": {"sizes_of_spin_moments_μB": {"Mn": 4.19, "Pd": {"from": 0.0, "to": 0.28}}}, "without_it_on_the_same_k_points": {"sizes_of_spin_moments_μB": {"Mn": 4.19, "Pd": {"from": 0.0, "to": 0.29}}}, "list_of_orders": [{"order": "the ground state's order (spins opposed in none of the Mn1–Mn2 pairs at 3.89 Å, none of the Mn1–Mn1 pairs at 3.91 Å and all of the Mn2–Mn2 pairs at 7.92 Å)", "energy_meV_per_magnetic_atom": -11.9}, {"order": "spins opposed in half of the Mn1–Mn2 pairs at 3.89 Å, none of the Mn1–Mn1 pairs at 3.91 Å and all of the Mn2–Mn2 pairs at 7.92 Å", "energy_meV_per_magnetic_atom": -5.5}, {"order": "parallel spins", "energy_meV_per_magnetic_atom": 0}, {"order": "spins opposed in all of the Mn1–Mn2 pairs at 3.89 Å, none of the Mn1–Mn1 pairs at 3.91 Å and all of the Mn2–Mn2 pairs at 7.92 Å", "energy_meV_per_magnetic_atom": 13.0}]}, "structure": {"cell": {"a": 3.913, "c": 15.708}, "sites": [["Mn", "1a", 0, 0, 0], ["Mn", "2g", 0, 0, 0.248], ["Pd", "1c", 0.5, 0.5, 0], ["Pd", "1d", 0.5, 0.5, 0.5], ["Pd", "2h", 0.5, 0.5, 0.2471], ["Pd", "4i", 0, 0.5, 0.1237], ["Pd", "4i", 0, 0.5, 0.3704], ["Au", "1b", 0, 0, 0.5]], "relaxed_in": "r²SCAN", "starting_structure": "a calculated one from the Alexandria database"}, "ground_state": {"method": "r²SCAN", "program": "dft", "energy_above_hull_meV_per_atom": 5}, "notes_on_the_results": {"notes": ["By their coarse meshes of k-points, the list's energies can be several meV off.", "The magnetic order is undecided, since the lowest states are too close to rank with confidence. One of them has a net moment of 15.8 μB per formula unit, and the values are for another. Spins are parallel out to 7.83 Å, and opposed in all of the Mn2–Mn2 pairs at 7.92 Å and in none at 8.72 Å. The spins form (001) layers 3.9 to 7.9 Å apart, three up and three down.", "This is the lowest state found from 13 collinear starts. The list's distances and energies, per Mn, are from rougher runs with fewer k-points, on the structure relaxed from parallel spins. With the full k-points, and relaxed only where that promised a gain, this state lies 2.1 meV per Mn below parallel spins. Relaxing this order promised next to no gain, so its structure is the one to which the parallel start relaxed. The list leaves out further states, from +26 up."]}}